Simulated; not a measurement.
{"formula": "NdBi2O4I", "space_group": "P4/mmm", "property": "orbital make-up of the electronic states", "method": {"name": "r²SCAN, with Löwdin's projections of the states", "program": "our DFT code", "known_error": "In our tests on 61 crystals, our DFT code and VASP agreed within 0.05 eV on a centre and 1 point on a share nine times in ten, but another choice of orbitals often changes a share by 10 to 60% of itself, and typically moves a centre by 0.1 eV, or by 0.3 for an early metal's d and 0.7 for a metal's p."}, "notes": ["Our DFT code projects the states on free atoms' orbitals, made orthogonal by Löwdin's method, and our own script averages over energy, so counts and shares are approximate.", "A shell's centre is the mean energy of the middle 80% of its filled states, over all its element's atoms, and its marks are the means around their 10% and 90% points. Its count includes its share of the bonds, so a formally empty shell has one too.", "What a shell has below the lowest energy that is counted, as in the 2s bands of N, O and F, is left out, so its count can be short.", "Energies are from the valence-band top, and states are counted down to −12 eV, or −17 for Bi 6s. A shell may have gaps between its marks, so its centre is a mean and needn't be a level. Weight in a distant band can pull a mark far out, and the centre too.", "The shares of the highest filled and the lowest empty state are means over any states that are degenerate with them. Those within 0.3 eV can differ, since a flatter band nearby can outweigh that state.", "The rest of the states lies in shells that aren't named, such as most elements' outer s, or in no orbital, as between the atoms. Most metals' empty p shells aren't projected on, so their neighbours' counts and shares take in part of that weight.", "The d shell of Nd is wide enough to take in part of the neighbours' states, so its weight in the filled states can be too high.", "These states are calculated without spin–orbit coupling, which would split Bi 6p and I 5p.", "The remaining notes are on the crystal's structure and ground state.", "Nd is calculated as trivalent, with its 4f electrons held in the core, so their moment and levels are left out. Its PAW file is pslibrary's, regenerated with an added f projector that was set by agreement with VASP.", "The gap in r²SCAN is typically 20 to 30% too narrow, by our tests.", "With spin–orbit coupling a gap in r²SCAN is usually too narrow, so it needn't be nearer the real one than the gap without.", "The ground state's values with spin–orbit coupling are our DFT code's without it, plus the changes that VASP finds in r²SCAN, since our DFT code can't add it with our PAW files that hold 4f electrons in the core."], "caution": "The crystal's structure or ground state is in some doubt; see the notes after the results.", "structure": {"cell": {"a": 3.978, "c": 9.744}, "sites": [["Nd", "1a", 0, 0, 0], ["Bi", "2h", 0.5, 0.5, 0.2587], ["O", "4i", 0, 0.5, 0.1499], ["I", "1b", 0, 0, 0.5]], "relaxed_in": "r²SCAN", "starting_structure": "a measured one from the Crystallography Open Database"}, "values": {"filled_shells": {"Nd 5d": {"electrons_per_atom": 1.1, "centre_eV": -3.07, "lower_mark_eV": -4.7, "upper_mark_eV": -1.4}, "Bi 6s": {"electrons_per_atom": 1.8, "centre_eV": -8.7, "lower_mark_eV": -10.5, "upper_mark_eV": -1.6}, "Bi 6p": {"electrons_per_atom": 1.5, "centre_eV": -3.59, "lower_mark_eV": -5.1, "upper_mark_eV": -1.6}, "O 2p": {"electrons_per_atom": 5.0, "centre_eV": -2.46, "lower_mark_eV": -4.8, "upper_mark_eV": -1.0}, "I 5p": {"electrons_per_atom": 5.5, "centre_eV": -1.34, "lower_mark_eV": -3.3, "upper_mark_eV": -0.3}}, "shares_within_0.3_eV_of_the_valence_band_top_percent": {"I 5p": 76, "O 2p": 17, "Bi 6s": 5, "Bi 6p": 1, "the rest": 1}, "shares_within_0.3_eV_of_the_conduction_band_bottom_percent": {"Bi 6p": 75, "I 5p": 4, "O 2p": 3, "Nd 5d": 2, "Bi 6s": 1, "the rest": 15}, "shares_of_the_highest_filled_state_percent": {"I 5p": 99, "O 2p": 1, "the rest": 1}, "shares_of_the_lowest_empty_state_percent": {"Bi 6p": 79, "O 2p": 2, "Nd 5d": 2, "Bi 6s": 1, "the rest": 16}}, "ground_state": {"method": "r²SCAN", "program": "our DFT code", "energy_above_hull_meV_per_atom": 0, "magnetic_order_without_4f_moments": "none"}, "notes_on_the_results": {"notes": ["The remaining notes are on the crystal's structure and ground state.", "The ground state's band edges weren't searched for again with spin–orbit coupling, so its gap with that may be too wide."]}, "run_times": {"this_property": ["Our DFT code, r²SCAN single point with density of states (8 atoms, 147 k-points, 1,176-point k-mesh for the density of states): 8 s on 16 vCPUs (AMD EPYC)."]}}